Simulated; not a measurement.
{"formula": "Li2Sr5Cl12", "space_group": "C2/m", "property": "effective masses", "method": {"name": "r²SCAN+rVV10 without spin–orbit coupling or phonons, as the bare bands' conductivity masses, averaged over each edge's carriers at 300 K", "program": "The DFT code and BoltzTraP2 26.3.1", "known_error": "In our tests against HSE06 with spin–orbit coupling, r²SCAN's mean masses were 8% off for the electrons of 12 semiconductors and 13% off for the holes of nine, which were mostly too light."}, "notes": ["A carrier's mass is the harmonic mean over directions.", "The distance to the next band is the least at one k-point, among the states within 0.1 eV of the edge.", "Values are capped at 50 mₑ. A heavier mass is only rough, and the interpolation's noise can make it far too light.", "Coordinates of k are in the reciprocal axes of the conventional cell.", "The remaining notes are on the crystal's structure and ground state.", "The gap of a halide in r²SCAN+rVV10 is typically 25 to 35% too narrow, by our tests."], "structure": {"cell": {"a": 15.924, "b": 7.329, "c": 9.149, "beta": 106.76}, "sites": [["Li", "4g", 0, 0.226, 0], ["Sr", "2c", 0, 0, 0.5], ["Sr", "4i", 0.313, 0, 0.6583], ["Sr", "4i", 0.3155, 0, 0.1534], ["Cl", "4i", 0.0047, 0, 0.8068], ["Cl", "4i", 0.4992, 0, 0.7954], ["Cl", "8j", 0.1539, 0.2492, 0.5728], ["Cl", "8j", 0.1674, 0.2528, 0.0892]], "relaxed_in": "r²SCAN+rVV10", "starting_structure": "a calculated one from the Alexandria database"}, "values": {"electron_mass_mₑ": 0.48, "electron_masses_by_direction_mₑ": {"at 7° from c": 0.53, "across that direction": 0.46}, "electron_density_of_states_mass_mₑ": 0.46, "effective_density_of_conduction_states_at_300_K_per_cm3": 7.9e+18, "conduction_bottom_at": "Γ", "distance_to_the_next_conduction_band_eV": 0.3, "hole_mass_mₑ": 2.1, "hole_masses_by_direction_mₑ": {"along b": 0.72, "at 3° from c": 22, "at 3° from the normal to the bc plane": "over 50"}, "hole_density_of_states_mass_mₑ": 6.2, "effective_density_of_valence_states_at_300_K_per_cm3": 3.9e+20, "valence_top_at": "zone-boundary point k = (1, 0, −0.5)", "distance_to_the_next_valence_band_eV": 0.0}, "ground_state": {"method": "r²SCAN+rVV10", "program": "dft", "energy_above_hull_meV_per_atom": 51, "magnetic_order": "none"}, "notes_on_the_results": {"notes": ["Holes, whose edge lies at the zone-boundary point k = (1, 0, −0.5): 0.72 mₑ along b, 21.9 at 3° from c and 150 at 3° from the normal to the bc plane, with a harmonic mean of 2.07. Their density-of-states mass, with all bands and valleys, is 6.18 mₑ. At the edge's own wavevector, the next band lies 0.07 eV lower. Among the states within 0.1 eV of the edge, that vertical distance falls to zero."]}, "run_times": {"this_property": ["r²SCAN+rVV10 single point with band energies, 5 runs (19 atoms, 30 k-points): from 15 s (bands at 36 k-points) to 53 s (bands at 242 k-points) on 16 vCPUs, summing to 3.0 min.", "BoltzTraP2, band interpolation and Boltzmann transport (19 atoms, 8 bands, 498 irreducible k-points): 5 s on 4 vCPUs (AMD EPYC).", "Together these used 48 vCPU-minutes."]}}